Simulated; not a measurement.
{"formula": "CuHgPuO5", "space_group": "C2/c", "property": "orbital make-up of the electronic states", "method": {"name": "r²SCAN+U (U = 3 eV on Cu), with Löwdin's projections of the states", "program": "our DFT code", "known_error": "In our tests on eleven compounds of Cr to Ni, VASP's U, which acts on other orbitals than our DFT code's, gave the d states 1 to 9 points more of the valence edge, in one made the lowest empty state another band's, and moved the d states' centre up by up to 0.4 eV and the anion's p down by up to 0.6 in the five where those were compared, while another choice of orbitals often changes a share by 10 to 60% of itself."}, "notes": ["Our DFT code projects the states on free atoms' orbitals, made orthogonal by Löwdin's method, and our own script averages over energy, so counts and shares are approximate.", "A shell's centre is the mean energy of the middle 80% of its filled states, over all its element's atoms, and its marks are the means around their 10% and 90% points. Its count includes its share of the bonds, so a formally empty shell has one too.", "What a shell has below the lowest energy that is counted, as in the 2s bands of N, O and F, is left out, so its count can be short.", "Energies are from the valence-band top, and states are counted down to −12 eV, or −17 for Hg 5d. A shell may have gaps between its marks, so its centre is a mean and needn't be a level. Weight in a distant band can pull a mark far out, and the centre too.", "The U lowers the filled states of the shell that it acts on and raises the empty ones, so these figures depend on its size.", "In reality the 5f states of Pu are much changed by spin–orbit coupling and by correlation, which are left out, so their figures are only a rough guide.", "The shares of the highest filled and the lowest empty state are means over any states that are degenerate with them. Those within 0.3 eV can differ, since a flatter band nearby can outweigh that state.", "The rest of the states lies in shells that aren't named, such as most elements' outer s, or in no orbital, as between the atoms. Most metals' empty p shells aren't projected on, so their neighbours' counts and shares take in part of that weight.", "The d shell of Pu is wide enough to take in part of the neighbours' states, so its weight in the filled states can be too high.", "These states are calculated without spin–orbit coupling, which would split Hg 5d.", "The remaining notes are on the crystal's structure and ground state.", "A partly filled 5f shell has several states in r²SCAN, and a calculation can end in one that is up to 0.1 eV per atom above the lowest, with another gap and another ranking of the magnetic orders.", "r²SCAN puts the filled 5f levels of plutonium too high and the empty ones too low, so the real gap may be much wider than r²SCAN's, as it was by 1.5 to 2 eV in our tests of three dioxides.", "With spin–orbit coupling a gap in r²SCAN+U is usually too narrow, so it needn't be nearer the real one than the gap without.", "r²SCAN+U can choose the wrong magnetic order, or give one to a crystal that really has none."], "caution": "The crystal's structure or ground state is in some doubt; see the notes after the results.", "values": {"filled_shells": {"Cu 3d": {"electrons_per_atom": 9.2, "centre_eV": -3.96, "lower_mark_eV": -5.8, "upper_mark_eV": -1.7}, "Hg 5d": {"electrons_per_atom": 9.7, "centre_eV": -5.94, "lower_mark_eV": -7.0, "upper_mark_eV": -3.7}, "Pu 6d": {"electrons_per_atom": 1.6, "centre_eV": -4.1, "lower_mark_eV": -5.9, "upper_mark_eV": -2.2}, "Pu 5f": {"electrons_per_atom": 4.8, "centre_eV": -1.96, "lower_mark_eV": -4.1, "upper_mark_eV": -0.4}, "O 2p": {"electrons_per_atom": 4.7, "centre_eV": -3.09, "lower_mark_eV": -5.7, "upper_mark_eV": -1.2}}, "shares_within_0.3_eV_of_the_valence_band_top_percent": {"Pu 5f": 61, "O 2p": 29, "Cu 3d": 4, "Pu 6d": 1, "Hg 5d": 1, "the rest": 4}, "shares_within_0.3_eV_of_the_conduction_band_bottom_percent": {"Cu 3d": 51, "Pu 5f": 26, "O 2p": 17, "Pu 6d": 1, "the rest": 5}, "shares_of_the_highest_filled_state_percent": {"Pu 5f": 58, "O 2p": 34, "Cu 3d": 1, "Pu 6d": 1, "Hg 5d": 1, "the rest": 5}, "shares_of_the_lowest_empty_state_percent": {"Cu 3d": 47, "Pu 5f": 33, "O 2p": 12, "Pu 6d": 2, "Hg 5d": 1, "the rest": 6}, "other_spins_edge_below_the_valence_band_top_eV": 0.68, "other_spins_edge_above_the_conduction_band_bottom_eV": 0.93, "top_and_bottom_have_opposite_spins": false}, "structure": {"cell": {"a": 6.558, "b": 10.621, "c": 7.569, "beta": 113.43}, "sites": [["Cu", "4e", 0, 0.0409, 0.25], ["Hg", "4e", 0, 0.4375, 0.25], ["Pu", "4c", 0.25, 0.25, 0], ["O", "4e", 0, 0.6768, 0.25], ["O", "8f", 0.0489, 0.1721, 0.0824], ["O", "8f", 0.2503, 0.4309, 0.16]], "relaxed_in": "r²SCAN+U (U = 3 eV on Cu)", "starting_structure": "a calculated one from the Alexandria database"}, "ground_state": {"method": "r²SCAN+U", "program": "our DFT code", "energy_above_hull_meV_per_atom": 84, "magnetic_order": "ferrimagnetic"}, "notes_on_the_results": {"notes": ["The remaining notes are on the crystal's structure and ground state.", "The ground state's moments on plutonium are the spins alone, without the orbital moments that spin–orbit coupling brings. The real moments on plutonium, and their order, may be quite different, or they may vanish.", "The electrons with a U may settle in several states, and this is the lowest that a search found in this cell."]}, "run_times": {"this_property": ["Our DFT code, r²SCAN+U single point with density of states (16 atoms, 180 k-points, 968-point k-mesh for the density of states, spin-polarised): 2.9 min on 16 vCPUs (Intel Xeon)."]}}